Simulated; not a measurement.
{"formula": "ScMoRh6", "space_group": "P4/mmm", "property": "orbital make-up of the electronic states", "method": {"name": "r²SCAN, with Löwdin's projections of the states", "program": "our DFT code", "known_error": "In our tests on 61 crystals, our DFT code and VASP agreed within 0.05 eV on a centre and 1 point on a share nine times in ten, but another choice of orbitals often changes a share by 10 to 60% of itself, and typically moves a centre by 0.1 eV, or by 0.3 for an early metal's d and 0.7 for a metal's p."}, "notes": ["Our DFT code projects the states on free atoms' orbitals, made orthogonal by Löwdin's method, and our own script averages over energy, so counts and shares are approximate.", "A shell's centre is the mean energy of the middle 80% of its filled states, over all its element's atoms, and its marks are the means around their 10% and 90% points. Its count includes its share of the bonds, so a formally empty shell has one too.", "Energies are from the Fermi level, and states are counted down to −12 eV, or −17 for Sc 3d and Mo 4d. A shell may have gaps between its marks, so its centre is a mean and needn't be a level. Weight in a distant band can pull a mark far out, and the centre too.", "Densities of states are of both spins, and are converged to about 5%, except beside narrow peaks and in dips. Those at the Fermi level are averaged over about 0.1 eV, so beside a steep edge they take in its tail.", "The rest of the states lies in shells that aren't named, such as most elements' outer s, or in no orbital, as between the atoms. Most metals' empty p shells aren't projected on, so their neighbours' counts and shares take in part of that weight.", "The d shell of Sc is wide enough to take in part of the neighbours' states, so its weight in the filled states and at the Fermi level can be too high."], "structure": {"cell": {"a": 5.461, "c": 3.852}, "sites": [["Sc", "1a", 0, 0, 0], ["Mo", "1c", 0.5, 0.5, 0], ["Rh", "2f", 0, 0.5, 0], ["Rh", "4k", 0.2574, 0.2574, 0.5]], "relaxed_in": "r²SCAN", "starting_structure": "a calculated one from the Alexandria database"}, "values": {"filled_shells": {"Sc 3d": {"electrons_per_atom": 1.8, "centre_eV": -2.57, "lower_mark_eV": -4.9, "upper_mark_eV": -0.5}, "Mo 4d": {"electrons_per_atom": 5.0, "centre_eV": -3.22, "lower_mark_eV": -5.3, "upper_mark_eV": -0.7}, "Rh 4d": {"electrons_per_atom": 8.2, "centre_eV": -2.87, "lower_mark_eV": -5.0, "upper_mark_eV": -0.8}}, "states_at_the_fermi_level_per_eV_per_atom": 0.55, "mean_states_per_eV_per_atom_in_ranges_from_the_fermi_level": {"−1.5 to 0 eV": 1.19, "−0.3 to 0 eV": 0.73, "0 to 0.3 eV": 0.59, "0 to 1.5 eV": 0.8}, "shares_at_the_fermi_level_percent": {"Rh 4d": 71, "Mo 4d": 10, "Sc 3d": 5, "the rest": 14}, "states_at_the_fermi_level_per_eV_per_atom_of_its_element": {"Sc 3d": 0.23, "Mo 4d": 0.42, "Rh 4d": 0.53}}, "ground_state": {"method": "r²SCAN", "program": "our DFT code", "energy_above_hull_meV_per_atom": 0, "magnetic_order": "none"}, "notes_on_the_results": {"notes": ["Within 1.5 eV of the Fermi level the density of states, per eV and atom and averaged over about 0.1 eV, is highest (1.83) at −1.30 eV. Within 1.5 eV of the Fermi level it is lowest (0.55) at +0.05 eV."]}, "run_times": {"this_property": ["Our DFT code, r²SCAN single point with density of states (8 atoms, 441 k-points, 2,448-point k-mesh for the density of states): 38 s on 4 vCPUs (AMD EPYC)."]}}